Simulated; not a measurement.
{"formula": "Mo2OCl8", "space_group": "C2/m", "property": "band gap", "method": {"name": "HSE06, without phonons or spin–orbit coupling", "program": "dft", "known_error": "In our one test on a magnet of a 4d or 5d metal HSE06's gap was about 2 eV wider than the measured one, and in 44 magnetic insulators of 3d metals it missed by 0.7 eV on average."}, "notes": ["The least direct gap is taken within one spin.", "HSE06's band edges were sought on its k-mesh, at points where the ground state's bands lie at or near their edges, and where its own levels pointed to a narrower gap. So a place that symmetry doesn't fix is usually taken from those bands, and is only rough.", "An atomic sphere holds only a third to three quarters of a 4d or 5d ion's spin.", "Coordinates of k are in the reciprocal axes of the conventional cell.", "The remaining notes are on the crystal's structure and ground state.", "r²SCAN+U+rVV10 can choose the wrong magnetic order, or give one to a crystal that really has none.", "A U can give moments to a compound with one d electron that really has none, as it does the metal SrVO₃, and VO₂, whose ions really pair."], "caution": "The crystal's structure or ground state is in some doubt; see the notes after the results.", "values": {"band_gap_eV": 0.9, "gap_type": "indirect", "valence_top_at": "zone-boundary point k = (1, 0, 0)", "conduction_bottom_at": "near k = (0, 0.25, 0.5)", "least_direct_gap_eV": 1.1, "least_direct_gap_at": "zone-boundary point k = (0, 0, 0.5)", "sizes_of_the_largest_moments_within_atomic_spheres_μB": {"Mo": 0.51, "O": 0.21}}, "structure": {"cell": {"a": 10.792, "b": 7.93, "c": 6.692, "beta": 99.01}, "sites": [["Mo", "4i", 0.0807, 0, 0.2633], ["O", "2a", 0, 0, 0], ["Cl", "4i", 0.1399, 0, 0.6395], ["Cl", "4i", 0.2809, 0, 0.2087], ["Cl", "8j", 0.068, 0.2876, 0.2891]], "relaxed_in": "r²SCAN+U+rVV10 (U = 2.7 eV on Mo)", "starting_structure": "a calculated one from the Alexandria database"}, "ground_state": {"method": "r²SCAN+U+rVV10", "program": "dft", "energy_above_hull_meV_per_atom": 50, "band_gap_eV": 0.45, "magnetic_order": "ferromagnetic", "kind_of_order_is_decided_in_this_method": false}, "notes_on_the_results": {"notes": ["Both edges belong to the majority spin.", "The remaining notes are on the crystal's structure and ground state.", "Another structure of this formula, one from the Materials Project in space group P2/c, lies 35 meV per atom below the crystal.", "The magnetic order is undecided, since the lowest states are too close to rank with confidence.", "The gap depends on the order: in r²SCAN+U+rVV10 and on the same k-points, another state, with opposed spins and no net moment, has a gap that is 0.14 eV wider.", "A U works against bonds between atoms of Mo or W, and favours moments in their place. In this crystal, atoms of Mo or W have moments, and their polyhedra share edges or faces. Not all such neighbours really bond. But if these do, their moments, their couplings and the gap may be false, and a form with shorter bonds may be more stable. An oxide may also seem much more stable than it is: of 36 with such moments, the U lowered the energy above the hull in 28, and by over 100 meV per atom in 11.", "The gap in r²SCAN+U+rVV10 may be too narrow, but a U on Mo or W can also open a gap in a crystal that is really a metal."]}, "run_times": {"this_property": ["HSE06 single point with band energies, 2 runs (11 atoms, 3×3×3 k-mesh, bands at 7 k-points, spin-polarised): 30 to 53 s each on 16 vCPUs (Intel Xeon).", "PBEsol+U single point, 5 runs (11 atoms, 12 k-points, spin-polarised): 7 to 15 s each on 4 vCPUs (Intel Xeon), summing to 45 s.", "PBEsol+U search for the lowest filling of the orbitals (11 atoms, 12 k-points, spin-polarised, light settings): 47 s on 4 vCPUs (Intel Xeon).", "Together these used 28 vCPU-minutes."]}}